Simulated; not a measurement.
{"formula": "Ca3PtSn3Ge2", "space_group": "P-62m", "property": "orbital make-up of the electronic states", "method": {"name": "r²SCAN, with Löwdin's projections of the states", "program": "our DFT code", "known_error": "In our tests on 61 crystals, our DFT code and VASP agreed within 0.05 eV on a centre and 1 point on a share nine times in ten, but another choice of orbitals often changes a share by 10 to 60% of itself, and typically moves a centre by 0.1 eV, or by 0.3 for an early metal's d and 0.7 for a metal's p."}, "notes": ["Our DFT code projects the states on free atoms' orbitals, made orthogonal by Löwdin's method, and our own script averages over energy, so counts and shares are approximate.", "A shell's centre is the mean energy of the middle 80% of its filled states, over all its element's atoms, and its marks are the means around their 10% and 90% points. Its count includes its share of the bonds, so a formally empty shell has one too.", "Energies are from the Fermi level, and states are counted down to −12 eV, or −17 for Sn 5s, Sn 5p, Ge 4s and Ge 4p. A shell may have gaps between its marks, so its centre is a mean and needn't be a level. Weight in a distant band can pull a mark far out, and the centre too.", "Densities of states are of both spins, and are converged to about 5%, except beside narrow peaks and in dips. Those at the Fermi level are averaged over about 0.1 eV, so beside a steep edge they take in its tail.", "The rest of the states lies in shells that aren't named, such as most elements' outer s, or in no orbital, as between the atoms. Most metals' empty p shells aren't projected on, so their neighbours' counts and shares take in part of that weight.", "The empty d shell of Ca is projected on for the shares, and not for the counts.", "The d shell of Ca is wide enough to take in part of the neighbours' states, so its weight at the Fermi level can be too high.", "These states are calculated without spin–orbit coupling, which would split Pt 5d and Sn 5p."], "values": {"filled_shells": {"Pt 5d": {"electrons_per_atom": 9.1, "centre_eV": -3.81, "lower_mark_eV": -5.1, "upper_mark_eV": -2.4}, "Sn 5s": {"electrons_per_atom": 1.5, "centre_eV": -7.64, "lower_mark_eV": -10.5, "upper_mark_eV": -2.1}, "Sn 5p": {"electrons_per_atom": 2.9, "centre_eV": -3.54, "lower_mark_eV": -8.0, "upper_mark_eV": -1.0}, "Ge 4s": {"electrons_per_atom": 1.6, "centre_eV": -8.39, "lower_mark_eV": -10.3, "upper_mark_eV": -3.3}, "Ge 4p": {"electrons_per_atom": 3.5, "centre_eV": -2.55, "lower_mark_eV": -6.0, "upper_mark_eV": -1.0}}, "states_at_the_fermi_level_per_eV_per_atom": 0.34, "mean_states_per_eV_per_atom_in_ranges_from_the_fermi_level": {"−1.5 to 0 eV": 0.34, "−0.3 to 0 eV": 0.29, "0 to 0.3 eV": 0.4, "0 to 1.5 eV": 0.45}, "shares_at_the_fermi_level_percent": {"Sn 5p": 29, "Ca 3d": 20, "Ge 4p": 17, "Pt 5d": 11, "Sn 5s": 11, "Ge 4s": 5, "the rest": 7}, "states_at_the_fermi_level_per_eV_per_atom_of_its_element": {"Ca 3d": 0.2, "Pt 5d": 0.34, "Sn 5s": 0.11, "Sn 5p": 0.29, "Ge 4s": 0.069, "Ge 4p": 0.27}}, "structure": {"cell": {"a": 7.512, "c": 4.373}, "sites": [["Ca", "3f", 0.4093, 0, 0], ["Pt", "1a", 0, 0, 0], ["Sn", "3g", 0.7566, 0, 0.5], ["Ge", "2d", "1/3", "2/3", 0.5]], "relaxed_in": "r²SCAN", "starting_structure": "a calculated one from the Alexandria database"}, "ground_state": {"method": "r²SCAN", "program": "our DFT code", "energy_above_hull_meV_per_atom": 41, "magnetic_order": "none"}, "notes_on_the_results": {"notes": ["Within 1.5 eV of the Fermi level the density of states, per eV and atom and averaged over about 0.1 eV, is highest (0.61) at the lower end of that range. Within 1.5 eV of the Fermi level it is lowest (0.21) at −0.75 eV."]}, "run_times": {"this_property": ["Our DFT code, r²SCAN single point with density of states, 2 runs (9 atoms, 288 k-points, 1,500-point k-mesh for the density of states): 21 to 24 s each on 16 vCPUs (AMD EPYC).", "Of these, the runs added for the analysis of the shells (methods run: r²SCAN) used 5.6 vCPU-minutes.", "Of these, the runs added for the analysis of the Fermi level (methods run: r²SCAN) used 6.4 vCPU-minutes.", "A calculation may also rest on runs that weren't added for it."]}}